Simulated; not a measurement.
{"formula": "SbO2F", "space_group": "Pnna", "property": "orbital make-up of the electronic states", "method": {"name": "r²SCAN, with Löwdin's projections of the states", "program": "our DFT code", "known_error": "In our tests on 61 crystals, our DFT code and VASP agreed within 0.05 eV on a centre and 1 point on a share nine times in ten, but another choice of orbitals often changes a share by 10 to 60% of itself, and typically moves a centre by 0.1 eV, or by 0.3 for an early metal's d and 0.7 for a metal's p."}, "notes": ["Our DFT code projects the states on free atoms' orbitals, made orthogonal by Löwdin's method, and our own script averages over energy, so counts and shares are approximate.", "A shell's centre is the mean energy of the middle 80% of its filled states, over all its element's atoms, and its marks are the means around their 10% and 90% points. Its count includes its share of the bonds, so a formally empty shell has one too.", "What a shell has below the lowest energy that is counted, as in the 2s bands of N, O and F, is left out, so its count can be short.", "Energies are from the valence-band top, and states are counted down to −12 eV, or −17 for Sb 5s. A shell may have gaps between its marks, so its centre is a mean and needn't be a level. Weight in a distant band can pull a mark far out, and the centre too.", "The shares of the highest filled and the lowest empty state are means over any states that are degenerate with them. Those within 0.3 eV can differ, since a flatter band nearby can outweigh that state.", "The rest of the states lies in shells that aren't named, such as most elements' outer s, or in no orbital, as between the atoms.", "These states are calculated without spin–orbit coupling, which would split Sb 5p.", "The remaining notes are on the crystal's structure and ground state.", "The gap in r²SCAN is typically 20 to 30% too narrow, by our tests."], "caution": "The crystal's structure or ground state is in some doubt; see the notes after the results.", "values": {"filled_shells": {"Sb 5s": {"electrons_per_atom": 0.7, "centre_eV": -7.81, "lower_mark_eV": -9.4, "upper_mark_eV": -4.8}, "Sb 5p": {"electrons_per_atom": 1.0, "centre_eV": -4.29, "lower_mark_eV": -6.7, "upper_mark_eV": -2.1}, "O 2p": {"electrons_per_atom": 4.9, "centre_eV": -1.83, "lower_mark_eV": -5.2, "upper_mark_eV": -0.3}, "F 2p": {"electrons_per_atom": 5.6, "centre_eV": -4.3, "lower_mark_eV": -7.2, "upper_mark_eV": -2.7}}, "shares_within_0.3_eV_of_the_valence_band_top_percent": {"O 2p": 97, "F 2p": 1, "the rest": 2}, "shares_within_0.3_eV_of_the_conduction_band_bottom_percent": {"Sb 5s": 46, "O 2p": 35, "Sb 5p": 4, "F 2p": 3, "the rest": 12}, "shares_of_the_highest_filled_state_percent": {"O 2p": 98, "the rest": 2}, "shares_of_the_lowest_empty_state_percent": {"Sb 5s": 48, "O 2p": 34, "Sb 5p": 3, "F 2p": 3, "the rest": 12}}, "structure": {"cell": {"a": 5.43, "b": 4.819, "c": 8.6}, "sites": [["Sb", "4c", 0.25, 0, 0.0664], ["O", "8e", 0.0473, 0.2205, 0.9224], ["F", "4d", 0.1326, 0.25, 0.25]], "relaxed_in": "r²SCAN", "starting_structure": "a calculated one from the Alexandria database"}, "ground_state": {"method": "r²SCAN", "program": "our DFT code", "energy_above_hull_meV_per_atom": 132, "magnetic_order": "none"}, "notes_on_the_results": {"notes": ["The remaining notes are on the crystal's structure and ground state.", "The crystal lies 132 meV per atom above another structure of this formula, one from our own calculations in space group P2_1/c, whose strongest bonds, judged by their lengths, form layers."]}, "run_times": {"this_property": ["Our DFT code, r²SCAN single point with density of states (16 atoms, 75 k-points, 840-point k-mesh for the density of states): 16 s on 16 vCPUs (Intel Xeon)."]}}